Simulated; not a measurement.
{"formula": "Cs2CrI4", "space_group": "I4/mmm", "property": "electric field gradients and quadrupole couplings", "method": {"name": "r²SCAN+U+rVV10 (U = 1 eV on Cr)", "program": "dft", "known_error": "In our tests on 74 crystals, none a known magnet or with a U, 83 quadrupole couplings lay typically 10% from the measured ones, but small ones can be far off, and in four salts with nearly degenerate d orbitals Fe's Mössbauer splittings were mostly 1.6 to 3 times too large."}, "notes": ["The gradients are for atoms at rest. Vzz is the tensor's principal value of largest size. A coupling is the size of eQVzz/h, for the isotope's tabulated quadrupole moment Q (Stone, IAEA, INDC(NDS)-0833, 2021). A site's number counts its element's sites in the structure's order.", "Spin–orbit coupling is left out, which can move the gradients at and beside I. In our tests it moved some heavy elements' by next to nothing, and Bi's in Bi₂Se₃ by over half.", "The gradients are those of the magnetic state, whose order, uneven filling of the orbitals or slight distortion can give a site a gradient or an asymmetry that the structure's symmetry forbids. Where it makes a site's atoms differ, the largest is given. An NQR line leaves out the hyperfine field of that order, which would split it.", "The remaining notes are on the crystal's structure and ground state.", "r²SCAN+U+rVV10 can choose the wrong magnetic order, or give one to a crystal that really has none."], "caution": "Some of these results are doubtful; see the notes after them.", "structure": {"cell": {"a": 5.771, "c": 18.418}, "sites": [["Cs", "4e", 0, 0, 0.3601], ["Cr", "2a", 0, 0, 0], ["I", "4c", 0, 0.5, 0], ["I", "4e", 0, 0, 0.1537]], "relaxed_in": "r²SCAN+U+rVV10 (U = 1 eV on Cr)", "starting_structure": "a calculated one from the Alexandria database"}, "values": {"sites": {"Cs": {"Vzz_1e21_V_per_m2": -0.4, "asymmetry": 0.0, "isotope": "133Cs", "quadrupole_coupling_size_MHz": 0.033, "highest_NQR_line_MHz": 0.007}, "Cr": {"Vzz_1e21_V_per_m2": 2.42, "asymmetry": 0.0, "isotope": "53Cr", "quadrupole_coupling_size_MHz": 8.79, "highest_NQR_line_MHz": 4.4}, "I1": {"Vzz_1e21_V_per_m2": 38.6, "asymmetry": 0.11, "Vzz_axis": "at right angles to c (towards a neighbouring Cr)", "isotope": "127I", "quadrupole_coupling_size_MHz": 641, "highest_NQR_line_MHz": 192}, "I2": {"Vzz_1e21_V_per_m2": 26.6, "asymmetry": 0.0, "Vzz_axis": "along c (towards a neighbouring Cr)", "isotope": "127I", "quadrupole_coupling_size_MHz": 442, "highest_NQR_line_MHz": 133}}}, "ground_state": {"method": "r²SCAN+U+rVV10", "program": "dft", "energy_above_hull_meV_per_atom": 16, "magnetic_order": "ferromagnetic", "kind_of_order_is_decided_in_this_method": false}, "notes_on_the_results": {"notes": ["By Löwdin's projections, I1's p orbital along the axis of Vzz holds 1.67 electrons, and the two across it 1.84 each on average; I2's p orbital along the axis of Vzz holds 1.69 electrons, and the two across it 1.85 each on average. These counts move charge from anions to cations, so they compare only between sites with like neighbours, and to about 0.03 electron. In our tests an imbalance of under 0.2 electron followed the gradient poorly.", "At Cs and Cr, a coarser mesh of k-points may change the gradient by up to a quarter, or by 0.04 × 10²¹ V/m² where it is small.", "The remaining notes are on the crystal's structure and ground state.", "The magnetic order is undecided, since the lowest states are too close to rank with confidence.", "The Cr ions lie on a symmetry axis and, by a rough count from the net moment, may have their d level partly filled, and no run started from a Jahn–Teller distortion that alternates from ion to ion. So r²SCAN+U+rVV10 could have missed a gap that needs such a distortion, or an order of the orbitals or charges.", "The electrons with a U may settle in several states, and this is the lowest that a search found in this cell.", "The crystal comes out as a metal with its U, which suits insulators: a U favours moments, and an order of charges or orbitals that would open a gap can be missed."]}, "run_times": {"this_property": ["r²SCAN+U+rVV10 single point with electric field gradients, 2 runs (7 atoms, spin-polarised): 55 s (800 k-points) and 89 s (1,600 k-points) on 16 vCPUs (Intel Xeon).", "r²SCAN+U+rVV10 single point (7 atoms, 288 k-points, spin-polarised): 37 s on 16 vCPUs (Intel Xeon).", "Together these used 48 vCPU-minutes."]}}